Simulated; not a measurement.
{"formula": "CaPtIrO6", "space_group": "P-31c", "property": "altermagnetism and spin splitting", "method": {"name": "r²SCAN", "program": "dft", "known_error": "Its classing of a given order agreed with a second analysis for all 137 antiferromagnets in our tests, so it is as sure as the calculated order and structure."}, "notes": ["The values leave out spin–orbit coupling.", "The remaining notes are on the crystal's structure and ground state.", "The magnetic orders were compared without spin–orbit coupling, which is strong on Ir, and can change which is lowest.", "r²SCAN can choose the wrong magnetic order, or give one to a crystal that really has none."], "caution": "The crystal's structure or ground state is in some doubt; see the notes after the results.", "values": {"is_altermagnet": false, "largest_spin_moment_within_a_sphere_μB": 1.01}, "structure": {"cell": {"a": 5.213, "c": 9.876}, "sites": [["Ca", "2b", 0, 0, 0], ["Pt", "2c", "1/3", "2/3", 0.25], ["Ir", "2d", "2/3", "1/3", 0.25], ["O", "12i", 0.0083, 0.3682, 0.6434]], "relaxed_in": "r²SCAN", "starting_structure": "a calculated one from the Alexandria database"}, "ground_state": {"method": "r²SCAN", "program": "dft", "energy_above_hull_meV_per_atom": 11, "magnetic_order": "antiferromagnetic"}, "notes_on_the_results": {"notes": ["In the calculated order, spins are parallel out to 5.21 Å, and opposed in all of the Ir–Ir pairs at 5.78 Å and in all at 7.79 Å. The real crystal's pattern can be another.", "It isn't an altermagnet, since an inversion takes one spin's atoms to the other's, which makes the two spins' bands the same at every k-point. None of the orders that were searched is one.", "The remaining notes are on the crystal's structure and ground state.", "Without a U, the gap in r²SCAN of a compound with moments on an open d shell can be several times too narrow."]}}